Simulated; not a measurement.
{"material": "amorphous W₅₈Co₂₇Ta₁₅", "nominal_atomic_percent": {"Co": 27.0, "Ta": 15.0, "W": 58.0}, "how_its_cells_were_made": "The learned potential PET-OMat-S 1.0 cooled 6 melts of about 100 atoms (starting temperature 2700 to 3000 K) at 21 to 71 K/ps, with its pressure corrected to DFT's, to 45% of their starting temperature, and then to 300 K in a few ps. VASP, in r²SCAN at one k-point, with collinear spin from a ferromagnetic start, then relaxed each glass's atoms and volume at 0 K. So fast a quench leaves more disorder than a real glass has, and the composition may really crystallise or unmix.", "cell": "Number 1 of 6. One cell's values scatter about the glass's.", "atoms_in_the_cell": {"Co": 27, "Ta": 15, "W": 58}, "structure": {"method": "A learned potential's quench, relaxed in r²SCAN by VASP.", "cubic_cell_side_angstrom": 11.464, "positions_angstrom": {"Co": [[2.04, 9.12, 7.42], [4.09, 8.86, 2.7], [0.21, 7.03, 10.9], [0.61, 7.32, 3.92], [4.87, 7.21, 4.35], [10.65, 1.55, 7.4], [6.79, 10.53, 2.56], [5.1, 4.59, 10.83], [9.41, 9.99, 9.54], [6.98, 7.94, 5.7], [5.95, 11.14, 0.44], [4.61, 8.3, 6.65], [6.86, 8.78, 0.75], [6.93, 1.39, 1.83], [4.62, 3.72, 7.06], [8.39, 1.94, 3.81], [0.18, 2.83, 0.09], [2.72, 3.73, 10.99], [8.99, 0.07, 2.71], [8.93, 9.17, 1.98], [3.06, 1.86, 7.34], [1.08, 0.38, 10.88], [3.9, 4.39, 1.56], [9.95, 3.57, 9.96], [9.75, 10.68, 7.06], [7.94, 5.08, 10.51], [8.46, 3.93, 2.85]], "Ta": [[1.11, 4.99, 1.5], [11.22, 6.53, 6.37], [4.32, 0.25, 2.69], [2.61, 3.16, 3.28], [11.39, 9.25, 5.78], [4.26, 8.83, 9.03], [1.7, 8.01, 1.48], [10.97, 9.71, 0.08], [6.68, 10.17, 7.08], [0.76, 4.81, 10.03], [2.96, 6.36, 3.13], [10.14, 1.12, 10.28], [2.62, 6.95, 5.97], [6.47, 4.47, 8.54], [6.87, 3.44, 5.6]], "W": [[6.08, 6.88, 10.7], [3.14, 6.5, 11.09], [1.1, 2.51, 5.73], [9.0, 8.33, 7.12], [1.64, 0.54, 3.79], [4.09, 10.92, 6.51], [9.33, 7.66, 4.32], [8.41, 1.07, 6.13], [10.65, 0.6, 4.72], [2.14, 1.86, 1.14], [8.4, 10.96, 0.35], [2.76, 11.39, 8.8], [1.94, 10.55, 1.61], [5.99, 1.68, 7.42], [1.37, 0.02, 6.38], [5.26, 6.48, 1.68], [6.96, 9.49, 9.86], [1.92, 9.23, 10.33], [6.99, 5.66, 4.04], [2.3, 4.41, 7.32], [5.58, 5.99, 6.37], [11.15, 4.16, 7.58], [5.35, 9.67, 4.66], [5.43, 0.19, 9.48], [6.33, 0.63, 4.56], [5.62, 3.06, 3.13], [6.77, 4.19, 1.09], [4.11, 1.93, 5.22], [9.05, 2.38, 0.97], [10.61, 7.3, 1.74], [1.12, 2.16, 8.98], [11.05, 8.36, 8.8], [2.47, 9.34, 4.46], [0.2, 10.91, 8.7], [8.63, 3.08, 7.99], [9.88, 3.38, 5.4], [8.46, 5.67, 6.44], [10.2, 5.37, 3.58], [9.67, 5.99, 8.92], [4.87, 2.2, 0.47], [4.4, 8.96, 0.39], [3.55, 11.42, 11.27], [6.86, 8.19, 3.17], [8.11, 6.54, 1.64], [9.96, 4.89, 0.59], [6.76, 7.37, 8.25], [1.82, 6.92, 8.71], [7.19, 2.35, 10.38], [8.91, 7.77, 10.81], [11.19, 9.68, 3.06], [11.07, 0.62, 1.54], [1.09, 4.87, 4.73], [4.2, 4.66, 4.75], [4.17, 2.68, 9.36], [8.09, 0.37, 8.73], [4.18, 5.88, 8.69], [11.17, 2.85, 2.9], [8.52, 10.05, 4.7]]}}, "density": {"method": "The volume that VASP's r²SCAN gave after the learned potential's quench.", "known_error": "Against 31 measured amorphous metals it was 3% high on average, and its root-mean-square error in a change was 9%.", "g_per_cm3": 16.5}}